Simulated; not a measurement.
{"formula": "MoN", "space_group": "P6_3mc", "property": "the elastic constants, and the bulk, shear and Young's moduli", "method": {"name": "small strains, starting from the crystal as relaxed in PBE", "program": "our DFT code", "run_in": "PBE", "as_run": ["Our DFT code strained the relaxed crystal, in PBE."], "in_general": "The cell is strained slightly along each independent direction, its atoms are relaxed, and the elastic constants are read from the stresses, in the ground state's own method and magnetic order. The moduli are Hill's means for a dense polycrystal at 0 K. They say how a perfect crystal gives at first, and nothing of when it yields or breaks. Our DFT code, VASP or ABINIT gives the forces and stresses, and our own scripts fit the constants to them. Outside our DFT code they also relax the atoms, and they correct VASP's stress for its cutoff."}, "notes": ["Our DFT code strained the relaxed crystal, in PBE."], "caution": "Some of these results are doubtful; see the notes after them.", "values": {"bulk_modulus_in_GPa": 333, "shear_modulus_in_GPa": 211, "Young's_modulus_in_GPa": 522}, "structure": {"cell": {"a": 5.746, "c": 5.664}, "sites": [["Mo", "2a", 0, 0, 0], ["Mo", "6c", 0.4883, 0.5117, 0.0087], ["N", "2b", "1/3", "2/3", 0.7369], ["N", "6c", 0.1665, 0.8335, 0.2633]], "relaxed_in": "PBE", "starting_structure": "a measured one from the Crystallography Open Database"}, "notes_on_the_results": {"notes": ["Elastic constants in GPa (atoms relaxed under strains of about 2%, x along a and y in the plane of a and b): C₁₁ = 534, C₁₂ = 185, C₁₃ = 217, C₃₃ = 728, C₄₄ = 252.", "A polycrystal, by Hill's mean: bulk modulus 333 GPa, shear modulus 211 GPa, Young's modulus 522 GPa, Poisson's ratio 0.24.", "A strain moves atoms by up to 0.07 Å, so a constant may depend on the strain's size."]}, "run_times": {"this_calculation": ["Our DFT code, PBE relaxation in a fixed cell for the elastic constants, 5 runs (16 atoms, 12×12×12 k-mesh): from 25 s (3 steps) to 9.4 min (11 steps) on 16 vCPUs, summing to 19 min.", "Our DFT code, PBE single point for the elastic constants (16 atoms, 12×12×12 k-mesh): 20 s on 4 vCPUs (AMD EPYC).", "Together these used 5.0 vCPU-hours."]}}